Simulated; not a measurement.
{"formula": "Ca2Cu2Zn15", "space_group": "R-3m", "property": "pair of antisites", "of": {"defect": "Cu and Zn on each other's sites", "charge": 0}, "method": {"name": "r²SCAN supercell, relaxed in a fixed cell", "program": "dft", "known_error": "It wasn't checked against measurement; in our tests larger cells changed it by up to 0.52 eV, and may change it by more where the two atoms aren't neighbours or leave their sites."}, "notes": ["Two nearby atoms of unlike elements, from among Ca, Cu and Zn, were exchanged in a supercell of 76 atoms that repeats every 11.1 Å, and all atoms were relaxed in the fixed cell.", "An element's sites are numbered in the order in which the structure lists them."], "structure": {"cell": {"a": 8.891, "c": 12.903}, "sites": [["Ca", "6c", 0, 0, 0.3384], ["Cu", "6c", 0, 0, 0.0996], ["Zn", "9d", 0.5, 0, 0.5], ["Zn", "18f", 0.2896, 0, 0], ["Zn", "18h", 0.1655, 0.8345, 0.4873]], "relaxed_in": "r²SCAN", "starting_structure": "a calculated one from the Alexandria database"}, "values": {"energy_to_exchange_two_nearby_atoms_eV": -0.26}, "ground_state": {"method": "r²SCAN", "program": "dft", "energy_above_hull_meV_per_atom": 35, "magnetic_order": "none"}, "notes_on_the_results": {"notes": ["The cheapest pair that stays exchanged is Cu–Zn1 (2.71 Å), whose exchange takes −0.26 eV. Since that is below zero, the crystal is lower with some atoms exchanged than in this order.", "The mean distance to the atoms that were nearest to each site goes from 2.79 to 2.81 Å with Zn on Cu's site (2 Cu and 11 Zn, which end at 2.56 to 2.92 Å) and from 2.59 to 2.56 Å with Cu on Zn1's site (9 Zn and 1 Cu, which end at 2.50 to 2.72 Å).", "A learned potential (PET-OMat) gave DFT its first guesses, and found no other low minimum by pushing the atoms around this pair, leaving aside any in which it goes back. Also relaxed: Cu–Zn2 (2.88 Å), 0.16 eV higher; Cu–Zn3 (2.78 Å), 0.16 eV higher; Ca–Cu (3.08 Å), 1.82 eV higher; Ca–Cu (5.65 Å), 2.18 eV higher; Ca–Cu (5.28 Å), 2.93 eV higher; Ca–Cu (5.31 Å), 3.01 eV higher; another Ca–Cu (5.31 Å), 3.01 eV higher; Ca–Zn1 (4.91 Å), 3.05 eV higher. Part of that comparison is only on the relaxation's coarser k-points. Ca–Zn2 (3.18 Å), Ca–Zn3 (3.30 Å), Ca–Zn1 (3.39 Å) and Ca–Zn3 (3.40 Å) don't count, since on relaxing one of the two atoms goes back to its own site. Further pairs were relaxed only with that potential, which puts Ca–Zn3 (3.19 Å), Ca–Zn2 (5.74 Å), Ca–Zn2 (5.07 Å) and Ca–Zn2 (5.29 Å) higher, though it can misrank them."]}, "run_times": {"this_property": ["The learned potential PET-OMat, relaxations of a supercell with an antisite pair, 2 runs (76 atoms): 2.3 min (9 defect positions) and 2.4 min (8 defect positions) on 16 vCPUs (AMD EPYC).", "r²SCAN relaxation in a fixed cell, 15 runs (76 atoms, 3×3×3 k-mesh): from 49 s (4 steps) to 15 min (19 steps) on 16 vCPUs, summing to 57 min.", "r²SCAN single point, 29 runs: from 91 s (19 atoms, 700 k-points) to 9.6 min (76 atoms, 175 k-points) on 16 vCPUs, summing to 1.8 h.", "r²SCAN single point (19 atoms, 108 k-points): 20 s on 4 vCPUs (Intel Xeon).", "Together these used 45 vCPU-hours.", "Its runs, timed or not, include those on the perfect crystal."]}}